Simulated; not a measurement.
{"formula": "Ti5AuGa4", "space_group": "P4/mmm", "property": "orbital make-up of the electronic states", "method": {"name": "r²SCAN, with Löwdin's projections of the states", "program": "our DFT code", "known_error": "In our tests on 61 crystals, our DFT code and VASP agreed within 0.05 eV on a centre and 1 point on a share nine times in ten, but another choice of orbitals often changes a share by 10 to 60% of itself, and typically moves a centre by 0.1 eV, or by 0.3 for an early metal's d and 0.7 for a metal's p."}, "notes": ["Our DFT code projects the states on free atoms' orbitals, made orthogonal by Löwdin's method, and our own script averages over energy, so counts and shares are approximate.", "A shell's centre is the mean energy of the middle 80% of its filled states, over all its element's atoms, and its marks are the means around their 10% and 90% points. Its count includes its share of the bonds, so a formally empty shell has one too.", "Energies are from the Fermi level, and states are counted down to −12 eV, or −17 for Ti 3d, Ga 4s and Ga 4p. A shell may have gaps between its marks, so its centre is a mean and needn't be a level. Weight in a distant band can pull a mark far out, and the centre too.", "Densities of states are of both spins, and are converged to about 5%, except beside narrow peaks and in dips. Those at the Fermi level are averaged over about 0.1 eV, so beside a steep edge they take in its tail.", "The rest of the states lies in shells that aren't named, such as most elements' outer s, or in no orbital, as between the atoms. Most metals' empty p shells aren't projected on, so their neighbours' counts and shares take in part of that weight.", "These states are calculated without spin–orbit coupling, which would split Au 5d.", "The remaining notes are on the crystal's structure and ground state.", "r²SCAN can give a metal moments that are too large, or that the real one lacks, and can choose the wrong order."], "caution": "The crystal's structure or ground state is in some doubt; see the notes after the results.", "values": {"filled_shells": {"Ti 3d": {"electrons_per_atom": 3.0, "centre_eV": -1.5, "lower_mark_eV": -4.8, "upper_mark_eV": -0.2}, "Au 5d": {"electrons_per_atom": 9.6, "centre_eV": -5.33, "lower_mark_eV": -6.7, "upper_mark_eV": -3.5}, "Ga 4s": {"electrons_per_atom": 1.1, "centre_eV": -6.97, "lower_mark_eV": -9.6, "upper_mark_eV": -3.4}, "Ga 4p": {"electrons_per_atom": 2.4, "centre_eV": -3.23, "lower_mark_eV": -7.6, "upper_mark_eV": -1.1}}, "states_at_the_fermi_level_per_eV_per_atom": 0.61, "mean_states_per_eV_per_atom_in_ranges_from_the_fermi_level": {"−1.5 to 0 eV": 0.73, "−0.3 to 0 eV": 0.75, "0 to 0.3 eV": 0.54, "0 to 1.5 eV": 0.69}, "shares_at_the_fermi_level_percent": {"Ti 3d": 82, "Ga 4p": 8, "Au 5d": 2, "Ga 4s": 1, "the rest": 7}, "states_at_the_fermi_level_per_eV_per_atom_of_its_element": {"Ti 3d": 1.0, "Au 5d": 0.12, "Ga 4s": 0.012, "Ga 4p": 0.13}}, "structure": {"cell": {"a": 2.82, "c": 19.763}, "sites": [["Ti", "1a", 0, 0, 0], ["Ti", "2g", 0, 0, 0.1991], ["Ti", "2g", 0, 0, 0.3957], ["Au", "1d", 0.5, 0.5, 0.5], ["Ga", "2h", 0.5, 0.5, 0.0995], ["Ga", "2h", 0.5, 0.5, 0.2979]], "relaxed_in": "r²SCAN", "starting_structure": "a calculated one from the Alexandria database"}, "ground_state": {"method": "r²SCAN", "program": "our DFT code", "energy_above_hull_meV_per_atom": 12, "magnetic_order": "antiferromagnetic"}, "notes_on_the_results": {"notes": ["Within 1.5 eV of the Fermi level the density of states, per eV and atom and averaged over about 0.1 eV, is highest (0.96) at the upper end of that range. Within 1.5 eV of the Fermi level it is lowest (0.50) at −1.45 eV.", "The remaining notes are on the crystal's structure and ground state.", "In its magnetic order, a distortion shifts atoms by up to 0.01 Å, which is averaged out in the structure that is given."]}, "run_times": {"this_property": ["Our DFT code, r²SCAN single point with density of states (40 atoms, 135 k-points, 612-point k-mesh for the density of states, spin-polarised): 6.3 min on 16 vCPUs (AMD EPYC)."]}}